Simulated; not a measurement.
{"formula": "LuPd", "space_group": "Pm-3m", "property": "orbital make-up of the electronic states", "method": {"name": "r²SCAN, with Löwdin's projections of the states", "program": "our DFT code", "known_error": "In our tests on 61 crystals, our DFT code and VASP agreed within 0.05 eV on a centre and 1 point on a share nine times in ten, but another choice of orbitals often changes a share by 10 to 60% of itself, and typically moves a centre by 0.1 eV, or by 0.3 for an early metal's d and 0.7 for a metal's p."}, "notes": ["Our DFT code projects the states on free atoms' orbitals, made orthogonal by Löwdin's method, and our own script averages over energy, so counts and shares are approximate.", "A shell's centre is the mean energy of the middle 80% of its filled states, over all its element's atoms, and its marks are the means around their 10% and 90% points. Its count includes its share of the bonds, so a formally empty shell has one too.", "Energies are from the Fermi level, and states are counted down to −12 eV, or −17 for Lu 5d. A shell may have gaps between its marks, so its centre is a mean and needn't be a level. Weight in a distant band can pull a mark far out, and the centre too.", "Densities of states are of both spins, and are converged to about 5%, except beside narrow peaks and in dips. Those at the Fermi level are averaged over about 0.1 eV, so beside a steep edge they take in its tail.", "The rest of the states lies in shells that aren't named, such as most elements' outer s, or in no orbital, as between the atoms. Most metals' empty p shells aren't projected on, so their neighbours' counts and shares take in part of that weight.", "The d shell of Lu is wide enough to take in part of the neighbours' states, so its weight in the filled states and at the Fermi level can be too high.", "r²SCAN puts Lu's filled 4f levels too high, so their centre is too shallow.", "These states are calculated without spin–orbit coupling, which would split Lu 4f.", "The remaining notes are on the crystal's structure and ground state.", "A real form can lie above another if it is made at high pressure or temperature. DFT can also misrank two forms, as r²SCAN puts rutile above anatase, and hcp Co above bcc."], "caution": "The crystal's structure or ground state is in some doubt; see the notes after the results.", "structure": {"cell": {"a": 3.416}, "sites": [["Lu", "1a", 0, 0, 0], ["Pd", "1b", 0.5, 0.5, 0.5]], "relaxed_in": "r²SCAN", "starting_structure": "a measured one from the Crystallography Open Database"}, "values": {"filled_shells": {"Lu 5d": {"electrons_per_atom": 2.0, "centre_eV": -2.71, "lower_mark_eV": -4.7, "upper_mark_eV": -0.4}, "Lu 4f": {"electrons_per_atom": 14.0, "centre_eV": -5.19, "lower_mark_eV": -5.3, "upper_mark_eV": -5.1}, "Pd 4d": {"electrons_per_atom": 9.2, "centre_eV": -3.59, "lower_mark_eV": -4.6, "upper_mark_eV": -2.5}}, "states_at_the_fermi_level_per_eV_per_atom": 0.52, "mean_states_per_eV_per_atom_in_ranges_from_the_fermi_level": {"−1.5 to 0 eV": 0.45, "−0.3 to 0 eV": 0.51, "0 to 0.3 eV": 0.58, "0 to 1.5 eV": 0.7}, "shares_at_the_fermi_level_percent": {"Lu 5d": 57, "Pd 4d": 17, "the rest": 26}, "states_at_the_fermi_level_per_eV_per_atom_of_its_element": {"Lu 5d": 0.59, "Lu 4f": 0.001, "Pd 4d": 0.17}}, "ground_state": {"method": "r²SCAN", "program": "our DFT code", "energy_above_hull_meV_per_atom": 7, "magnetic_order": "none"}, "notes_on_the_results": {"notes": ["Within 1.5 eV of the Fermi level the density of states, per eV and atom and averaged over about 0.1 eV, is highest (1.50) at the upper end of that range. Within 1.5 eV of the Fermi level it is lowest (0.30) at −1.20 eV.", "The remaining notes are on the crystal's structure and ground state.", "The crystal lies 7 meV per atom above another structure of this formula, one built by analogy with a form of LuPt, in space group Pnma."]}, "run_times": {"this_property": ["Our DFT code, r²SCAN single point with density of states (2 atoms, 10×10×10 k-mesh, 19×19×19 k-mesh for the density of states): 7 s on 4 vCPUs (AMD EPYC)."]}}